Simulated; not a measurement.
{"formula": "Ge2SiS4", "space_group": "P2_1/c", "property": "point defect", "of": {"defect": "As on Ge's site", "site": ["Ge", "4e", 0.0347, 0.1679, 0.2803]}, "method": {"name": "r²SCAN+rVV10 supercell at one k-point, searched from several starting structures in PBEsol, corrected for its size, and set against HSE06's band edges", "program": "VASP 6.6.1, with our DFT code for the band edges and the permittivity, and pydefect 0.10.1 for the correction"}, "notes": ["Charges from +1 to −3 were calculated, in a supercell of 56 atoms whose images lie 10.9 Å apart. There, at one mean-value k-point, away from Γ, VASP relaxed 20 defect structures with PBEsol, and then, with r²SCAN+rVV10, the best at each charge that the defect held. A relaxation stops, often at its first step in the second functional, once it is predicted to gain under 4 meV more in the first or 8 meV in the second, and that gain is counted. One that runs out of steps may have up to 50 meV left. The size correction (after Kumagai and Oba) uses a static permittivity of 11.1 to 12.5 by axis. Of two sites it is on the one that is lowest at a charge of +1, by 0.11 eV in PBEsol. Its other charges were started only there, and on another site its levels may differ.", "The remaining notes are on the crystal's structure and ground state.", "The gap in r²SCAN+rVV10 is typically 20 to 30% too narrow, by our tests."], "caution": "Some of these results are doubtful; see the notes after them.", "structure": {"cell": {"a": 8.015, "b": 8.38, "c": 10.923, "beta": 117.37}, "sites": [["Ge", "4e", 0.0347, 0.1679, 0.2803], ["Ge", "4e", 0.4754, 0.747, 0.9026], ["Si", "4e", 0.1997, 0.7179, 0.5298], ["S", "4e", 0.0659, 0.1902, 0.6043], ["S", "4e", 0.1939, 0.6237, 0.7101], ["S", "4e", 0.2487, 0.5411, 0.4064], ["S", "4e", 0.4319, 0.6296, 0.0857]], "relaxed_in": "r²SCAN+rVV10", "starting_structure": "a guess, made by putting other elements into another crystal's structure, and relaxing or resizing it with learned potentials"}, "values": {"host_band_gap_eV": 3.04, "stable_charges": [1, -1], "further_charges_may_be_stable": true, "transition_levels": [{"charges": "+1/-1", "above_valence_band_eV": 1.61, "below_conduction_band_eV": 1.44}], "formation_energy_with_fermi_level_at_valence_band_top_eV": {"+1": -0.41, "0": 1.25, "-1": 2.81}, "formation_energy_with_fermi_level_in_mid_gap_eV": 1.11, "growth_for_these_energies": {"favours_the_defect": "most", "chemical_potentials_from_elements_at_0_K_eV": {"As": -0.16, "Ge": 0.0}, "in_equilibrium_with": ["the phases into which the crystal would decompose, in its place", "elemental Ge", "solid GeSiS₄ from Alexandria", "solid SiS₂ from the Materials Project", "solid GeAsS (structure by analogy)"]}, "capture_of_a_carrier": {"charge_before": -1, "captures": "hole", "zero_phonon_line_eV": 1.56, "relaxation_energy_eV": 0.74, "mean_phonon_energy_meV": 16, "huang_rhys_factor": 47.6, "classical_barrier_to_nonradiative_capture_eV": 0.22, "emission_peak_if_radiative_eV": 0.81, "emission_width_at_300_K_eV": 0.47}}, "ground_state": {"method": "r²SCAN+rVV10", "program": "our DFT code", "energy_above_hull_meV_per_atom": 56, "magnetic_order": "none"}, "notes_on_the_results": {"notes": ["Aligned by the mean electrostatic potential, HSE06's valence-band top lies 0.28 eV below r²SCAN+rVV10's, and its conduction-band bottom 0.27 eV above r²SCAN+rVV10's, whose gap is 2.49 eV with the supercell's settings. Unless it is said below, a deep level stays put while those edges move, so its depth changes by that edge's shift.", "The level (+1/−1) takes more than one electron at once, but there the charge 0 lies 0.05 eV higher, so near that a negative U isn't shown.", "At a charge of +1, it has 3 S at 2.27 to 2.39 Å, where Ge had 3 S at 2.37 to 2.57 Å, and lies 0.3 Å off the site, and one Ge atom has moved 0.8 Å away from the defect's site. At a charge of −1, it has 2 S at 2.27 to 2.41 Å and 1 Ge at 2.62 Å, where Ge had 3 S at 2.37 to 2.57 Å (of which 1 S is now 3.09 Å away), and one Ge atom has moved 1.1 Å towards the defect's site. At a charge of −3, it has 1 S at 2.30 Å, 1 Si at 2.32 Å and 1 Ge at 2.61 Å, where Ge had 3 S at 2.37 to 2.57 Å (of which 2 S are now 3.17 to 3.25 Å away), and lies 0.9 Å off the site, and 2 Ge atoms have moved 1.0 to 1.3 Å towards the defect's site.", "These energies put the crystal 56 meV per atom above its competing phases of other formulas, so it is taken as level with them, which narrows the chemical potentials' range or fixes them.", "At a charge of −1 the defect can capture a hole from the valence-band top, which frees 1.56 eV. The atoms then move, by 11.8 amu^½ Å in mass-weighted distance, and give 0.74 eV to phonons, so the emission peaks at 0.81 eV. Of that relaxation, 0.12 eV is the correction for the cell's size, mostly for the ions' polarisation beyond it. The motion and its forces are only those within the cell. By the forces that set off that motion, the phonons' mean energy is 16 meV, and so the Huang–Rhys factor is 48. That makes the band 0.25 eV wide at half its height in the cold, and 0.47 eV at 300 K. The two states' parabolas cross 0.22 eV up, which is the classical barrier to capture without light. Any error in HSE06's gap passes into these energies. This capture is at the level (0/−1), 1.56 eV above the valence-band top and 1.49 eV below the conduction-band bottom. That isn't among the levels above, since the state at a charge of 0 misses being stable by 0.05 eV where it comes nearest. In that state, with one unpaired electron and 68% of the atoms' spin on one As, it has 2 S at 2.24 to 2.34 Å, where Ge had 3 S at 2.37 to 2.57 Å (of which 1 S is now 3.06 Å away), and lies 0.3 Å off the site. Stiff modes rule the phonons' mean energy, so the Huang–Rhys factor is a lower bound. In our tests in GaN, this method's emission peaks were 0.15 to 0.9 eV too low.", "At a charge of −1 and −3 at least one starting structure didn't settle, or rearranged the whole cell, and is left out.", "At a charge of −3, but for the move of the conduction-band bottom to HSE06's, electrons are bound hardly more deeply than in the perfect crystal, if at all, and may lie on the host. So that charge isn't counted. Whether a charge more negative than −1 is stable isn't known, since that turns on an energy that this method can't give.", "These numbers aren't settled, and are only for information. With the Fermi level at the valence-band top, the formation energy came out at 5.25 eV at a charge of −2 and 7.62 eV at −3. Counted from the valence-band top, the runs put the level (−1/−3) at 2.41 eV.", "With the Fermi level less than 0.41 eV above the valence-band top, or less than 0.24 eV below the conduction-band bottom, its energy is below zero, so it would form until it had pushed the Fermi level back. No growth is in equilibrium with so unstable a crystal. Its own atoms' chemical potentials are on average 0.06 eV higher than those that are used, and one element's may be many times that, which would shift the formation energies, but not the levels.", "Only the nearest neighbours are listed, so longer bonds may be left out. HSE06 often makes so wide a gap too narrow, by a few tenths of an eV or, in the widest, by over 2 eV, so levels may lie further from one edge or both than is given, and one just inside the true gap may be missed. The edges' error also passes into the formation energies of charged states, and of those with a shallow or localised carrier."], "on_the_method": {"known_error": "Twenty donors' levels were 0.15 eV from measured ones on average, but the seven deeper than 0.1 eV were 0.4 off and the worst 1.4; formation energies were 0.5 eV off for Schottky and Frenkel pairs, nearly all in halides, and a like calculation of neutral oxygen vacancies was 0.8 eV off."}}, "run_times": {"this_property": ["Our DFT code, r²SCAN single point (28 atoms, 16 k-points): 12 s on 4 vCPUs (AMD EPYC).", "Our DFT code, r²SCAN single point (28 atoms, 60 k-points): 12 s on 16 vCPUs (AMD EPYC).", "Our DFT code, r²SCAN single point with band energies, 3 runs (28 atoms, 16 k-points): from 14 s (bands at 34 k-points) to 20 s (bands at 50 k-points) on 16 vCPUs (AMD EPYC), summing to 51 s.", "Our DFT code, HSE06 single point with band energies (28 atoms, 20 k-points, bands at 3 k-points): 3.9 min on 32 vCPUs (AMD EPYC).", "Our DFT code, r²SCAN single point with band energies (28 atoms, 30 k-points, bands at 4 k-points): 8 s on 16 vCPUs (AMD EPYC).", "Our DFT code, r²SCAN DFPT Γ-point phonons, permittivity and Born charges with their ground state (28 atoms, 24 k-points, further k-points of its own for the field's response): 1.9 min on 16 vCPUs (AMD EPYC).", "pydefect, finite-size charge corrections, 22 runs: 2 to 3 s each on 4 vCPUs (AMD EPYC), summing to 45 s.", "Its runs, timed or not, include those on the perfect crystal, and any on an element, but not those behind its hull of competing phases."]}}